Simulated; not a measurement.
{"material": "amorphous Ta₂O₅ on GaSb", "family": "amorphous insulators on silicon, germanium and other cubic channels", "design": {"channel": "GaSb", "host": "Ta", "guest": null, "share": 0.4, "nitrogen": 0}, "what": "one periodic stack of amorphous Ta₂O₅ and GaSb(001), with two interfaces", "formula": "Ga48Ta42O117Sb40", "method": "A stack is periodic, with two abrupt interfaces on GaSb(001), and has no native oxide, interlayer, hydrogen or fixed charge. Both of the channel's faces end in Ga. The insulator has just enough extra anions to take the electrons of the faces' cut bonds. The insulator was melted and quenched between the faces by the learned potential PET-MAD, with every mass set to 25 u, under restraints that keep the channel whole, its back bonds free of anions, the anions apart and the film unpolarised. Then r²SCAN relaxed it for up to about eight steps at one k-point, with the channel's inner planes held, and lined up the two sides by the potentials at their atoms. The insulator's edges are medians over 6 cells of the glass alone, which PET-MAD quenched and r²SCAN relaxed. They are from PBE0 with 1/ε∞ of exact exchange, in one snapshot of PET-MAD's zero-point and 300 K vibrations. The channel's edges are HSE06's at r²SCAN's lattice, with the valence edge raised as spin–orbit coupling raises r²SCAN's. The code is our DFT code, but for the channel's lattice and spin–orbit shift and the glass's ε∞, which are VASP's.", "check_against_measurements": {"summary": "This method failed its check, against internal photoemission from one group on 12 channels and photoemission from seven groups on silicon. Between channels, a change in the insulator's conduction edge over the channel's valence edge was 0.68 eV off (root mean square), where 0.5 was allowed and predicting no change gives 0.70. A change of insulator was 0.69 eV off for electrons, against 0.64, and 0.87 for holes, against 0.92. Without silica, both were about twice as far off as predicting no change. Against internal photoemission, the conduction edges of insulators other than silica lay 0.5 eV too low on silicon, on average, and 0.5 eV too high on germanium. Barriers for holes were 0.7 eV too high on average, and Al₂O₃'s and HfO₂'s on silicon 0.9 to 2.3 eV too high. Nine of the alloy channels weren't compared, SiGe among them. The channel's gap, which the barrier for electrons subtracts, is unchecked, as are the density, the permittivity and the bonds.", "properties": {}}, "caveats": ["The potential feels no long-range field, and it sets where the ions near the interface end up, and so the interface's dipole. Melting eight pairs again in r²SCAN moved their mean barriers by up to 0.7 eV, and the standard errors leave that out.", "A stack has a gap if r²SCAN gives it over 0.3 eV at its one k-point. The others are averaged in, and the mean is unsound if they are the majority.", "By our own rule, a cell is partly crystallised if its cations' strongest Bragg peak is over half a perfect crystal's. Glassy ones have 0.15 to 0.4 of it, and some lie between.", "The hybrid's gaps of these glasses can miss those of real films by about 2 eV either way. Silica's is 9.9 eV against a measured 8.9 (Afanas'ev and Stesmans, 2000)."], "this_stack": {"electron_barrier_ev": 1.714, "hole_barrier_ev": 3.449, "r2scan_gap_at_one_k_point_ev": 1.05}, "mean_of_all_stacks": {"electron_barrier_ev": 1.364, "hole_barrier_ev": 3.799, "percent_with_a_gap": 100.0}, "partly_crystallised": false, "strongest_bragg_peak_of_the_cations": 0.204, "mean_atom_of_the_channel_faces": {"bonds_to_insulator_anions": 2.062, "bonds_to_insulator_cations": 0.062, "bonds_along_the_face": 0.0, "share_with_under_four_bonds": 0.062}, "largest_force_left_ev_angstrom": 0.32, "quench_ps": 13.8, "structure_from_learned_potential": {"lattice_angstrom": [[12.272, 0.0, 0.0], [0.0, 12.272, 0.0], [0.0, 0.0, 34.708]], "sites_fractional": [["Ga", 0.9549, 0.9864, 0.4521], ["Ga", 0.2432, 0.223, 0.4332], ["Ga", 0.0269, 0.5159, 0.4419], ["Ga", 0.2324, 0.7262, 0.4343], ["Ga", 0.5449, 0.0149, 0.4595], ["Ga", 0.7186, 0.2197, 0.4398], ["Ga", 0.5053, 0.4857, 0.4448], ["Ga", 0.777, 0.7716, 0.4375], ["Sb", 0.1261, 0.3721, 0.397], ["Sb", 0.3923, 0.1086, 0.3998], ["Sb", 0.1112, 0.8809, 0.403], ["Sb", 0.3886, 0.6242, 0.3966], ["Sb", 0.625, 0.3715, 0.3969], ["Sb", 0.8699, 0.118, 0.3986], ["Sb", 0.6216, 0.8804, 0.4001], ["Sb", 0.8867, 0.6257, 0.398], ["Ga", 0.9962, 0.246, 0.3543], ["Ga", 0.2494, 0.0004, 0.3565], ["Ga", 0.0036, 0.755, 0.3537], ["Ga", 0.2551, 0.5008, 0.354], ["Ga", 0.4941, 0.2473, 0.3541], ["Ga", 0.7465, 0.9961, 0.3538], ["Ga", 0.5045, 0.7562, 0.3536], ["Ga", 0.751, 0.5009, 0.355], ["Sb", 0.125, 0.125, 0.3094], ["Sb", 0.375, 0.375, 0.3094], ["Sb", 0.125, 0.625, 0.3094], ["Sb", 0.375, 0.875, 0.3094], ["Sb", 0.625, 0.125, 0.3094], ["Sb", 0.875, 0.375, 0.3094], ["Sb", 0.625, 0.625, 0.3094], ["Sb", 0.875, 0.875, 0.3094], ["Ga", 0.0, 0.0, 0.2652], ["Ga", 0.25, 0.25, 0.2652], ["Ga", 0.0, 0.5, 0.2652], ["Ga", 0.25, 0.75, 0.2652], ["Ga", 0.5, 0.0, 0.2652], ["Ga", 0.75, 0.25, 0.2652], ["Ga", 0.5, 0.5, 0.2652], ["Ga", 0.75, 0.75, 0.2652], ["Sb", 0.125, 0.375, 0.221], ["Sb", 0.375, 0.125, 0.221], ["Sb", 0.125, 0.875, 0.221], ["Sb", 0.375, 0.625, 0.221], ["Sb", 0.625, 0.375, 0.221], ["Sb", 0.875, 0.125, 0.221], ["Sb", 0.625, 0.875, 0.221], ["Sb", 0.875, 0.625, 0.221], ["Ga", 0.0, 0.25, 0.1768], ["Ga", 0.25, 0.0, 0.1768], ["Ga", 0.0, 0.75, 0.1768], ["Ga", 0.25, 0.5, 0.1768], ["Ga", 0.5, 0.25, 0.1768], ["Ga", 0.75, 0.0, 0.1768], ["Ga", 0.5, 0.75, 0.1768], ["Ga", 0.75, 0.5, 0.1768], ["Sb", 0.125, 0.125, 0.1326], ["Sb", 0.375, 0.375, 0.1326], ["Sb", 0.125, 0.625, 0.1326], ["Sb", 0.375, 0.875, 0.1326], ["Sb", 0.625, 0.125, 0.1326], ["Sb", 0.875, 0.375, 0.1326], ["Sb", 0.625, 0.625, 0.1326], ["Sb", 0.875, 0.875, 0.1326], ["Ga", 0.9889, 0.0098, 0.0911], ["Ga", 0.252, 0.2523, 0.0874], ["Ga", 0.999, 0.4992, 0.0852], ["Ga", 0.2597, 0.7381, 0.0918], ["Ga", 0.5029, 0.0016, 0.0892], ["Ga", 0.7467, 0.2539, 0.0844], ["Ga", 0.5051, 0.4948, 0.0855], ["Ga", 0.7493, 0.7525, 0.0864], ["Sb", 0.1416, 0.3854, 0.0431], ["Sb", 0.3866, 0.1275, 0.044], ["Sb", 0.1261, 0.8756, 0.0602], ["Sb", 0.3823, 0.6311, 0.0436], ["Sb", 0.6174, 0.3695, 0.0345], ["Sb", 0.8797, 0.1268, 0.0406], ["Sb", 0.622, 0.885, 0.0419], ["Sb", 0.8774, 0.6391, 0.04], ["Ga", 0.0573, 0.2128, 0.0067], ["Ga", 0.2538, 0.9819, 0.0154], ["Ga", 0.0432, 0.7646, 0.0041], ["Ga", 0.2462, 0.5523, 0.9888], ["Ga", 0.4661, 0.2477, 0.9837], ["Ga", 0.7421, 0.0135, 0.9966], ["Ga", 0.4523, 0.8095, 0.0003], ["Ga", 0.7319, 0.5265, 0.9969], ["O", 0.3384, 0.2414, 0.7371], ["O", 0.4325, 0.9719, 0.7609], ["O", 0.6011, 0.7387, 0.63], ["O", 0.368, 0.4307, 0.4597], ["Ta", 0.568, 0.0808, 0.647], ["Ta", 0.578, 0.6143, 0.7321], ["O", 0.5231, 0.9787, 0.9236], ["O", 0.2082, 0.4563, 0.9496], ["Ta", 0.8382, 0.1818, 0.6554], ["O", 0.4107, 0.858, 0.6268], ["O", 0.454, 0.5763, 0.7588], ["O", 0.0678, 0.6023, 0.8391], ["O", 0.1604, 0.8111, 0.8423], ["O", 0.9815, 0.0438, 0.9202], ["O", 0.0113, 0.9676, 0.7834], ["Ta", 0.8804, 0.3587, 0.5136], ["O", 0.2137, 0.1294, 0.9121], ["O", 0.1028, 0.0674, 0.8482], ["Ta", 0.8464, 0.9586, 0.9028], ["O", 0.9985, 0.0531, 0.4978], ["O", 0.3168, 0.8692, 0.9836], ["O", 0.3014, 0.7767, 0.4776], ["O", 0.9785, 0.1944, 0.7779], ["Ta", 0.4981, 0.6189, 0.9394], ["O", 0.6003, 0.9741, 0.6091], ["Ta", 0.1497, 0.3721, 0.5673], ["O", 0.0377, 0.0753, 0.5703], ["Ta", 0.6168, 0.4712, 0.5421], ["O", 0.4338, 0.6468, 0.6755], ["O", 0.6371, 0.3236, 0.8646], ["Ta", 0.5463, 0.8379, 0.5938], ["O", 0.8338, 0.4086, 0.8464], ["O", 0.2245, 0.8743, 0.7766], ["O", 0.889, 0.6246, 0.8881], ["O", 0.0806, 0.4117, 0.8138], ["O", 0.1585, 0.6782, 0.9845], ["O", 0.1891, 0.4016, 0.5098], ["O", 0.6082, 0.7655, 0.7399], ["O", 0.7283, 0.7261, 0.4858], ["O", 0.2636, 0.5313, 0.8533], ["O", 0.8491, 0.2325, 0.7086], ["O", 0.5021, 0.4418, 0.6313], ["Ta", 0.0676, 0.2376, 0.6549], ["O", 0.4735, 0.5055, 0.8367], ["Ta", 0.7372, 0.8563, 0.5145], ["O", 0.9115, 0.2965, 0.6358], ["O", 0.1715, 0.5309, 0.5738], ["O", 0.12, 0.7019, 0.91], ["O", 0.4534, 0.8441, 0.5494], ["O", 0.4822, 0.8599, 0.8547], ["O", 0.3149, 0.9881, 0.8463], ["O", 0.7507, 0.1245, 0.8981], ["Ta", 0.2061, 0.3094, 0.937], ["O", 0.8063, 0.3014, 0.4715], ["O", 0.2372, 0.694, 0.6299], ["Ta", 0.7981, 0.2608, 0.8672], ["O", 0.3312, 0.7629, 0.8969], ["O", 0.5638, 0.5107, 0.4938], ["O", 0.6772, 0.1767, 0.6599], ["Ta", 0.1192, 0.017, 0.9375], ["O", 0.5007, 0.1761, 0.6104], ["O", 0.8072, 0.9501, 0.955], ["O", 0.9007, 0.583, 0.7942], ["O", 0.6384, 0.9494, 0.4957], ["O", 0.8505, 0.5053, 0.9637], ["O", 0.1823, 0.16, 0.4748], ["Ta", 0.5401, 0.5924, 0.6347], ["Ta", 0.3608, 0.2509, 0.7931], ["O", 0.058, 0.709, 0.7639], ["O", 0.4225, 0.6418, 0.5989], ["Ta", 0.559, 0.913, 0.735], ["O", 0.3388, 0.3952, 0.7949], ["O", 0.9358, 0.8379, 0.9011], ["O", 0.3444, 0.6434, 0.9544], ["O", 0.9576, 0.7895, 0.8277], ["Ta", 0.0008, 0.7148, 0.873], ["Ta", 0.8912, 0.0786, 0.5601], ["O", 0.5716, 0.0842, 0.8595], ["O", 0.2098, 0.9147, 0.9124], ["O", 0.4184, 0.971, 0.4845], ["Ta", 0.9414, 0.3047, 0.7443], ["O", 0.2274, 0.9822, 0.5281], ["O", 0.8527, 0.8823, 0.4662], ["Ta", 0.7869, 0.4924, 0.8008], ["Ta", 0.3418, 0.7638, 0.6614], ["O", 0.8758, 0.0029, 0.8482], ["O", 0.8179, 0.0958, 0.6068], ["O", 0.5636, 0.6801, 0.8946], ["O", 0.2494, 0.7708, 0.5526], ["O", 0.7653, 0.4352, 0.5376], ["O", 0.835, 0.3231, 0.9149], ["O", 0.0625, 0.289, 0.7039], ["Ta", 0.2236, 0.7727, 0.9411], ["O", 0.1178, 0.3444, 0.6196], ["O", 0.3583, 0.7145, 0.8152], ["O", 0.0044, 0.3617, 0.5498], ["Ta", 0.2685, 0.5085, 0.4891], ["Ta", 0.1301, 0.4554, 0.8609], ["O", 0.3402, 0.578, 0.5282], ["O", 0.147, 0.0733, 0.9887], ["O", 0.1978, 0.1592, 0.6556], ["Ta", 0.0631, 0.5535, 0.7813], ["O", 0.5113, 0.2255, 0.9329], ["O", 0.9581, 0.4598, 0.4836], ["O", 0.2497, 0.0477, 0.7163], ["O", 0.6011, 0.1506, 0.4586], ["Ta", 0.3536, 0.5554, 0.8075], ["O", 0.4393, 0.0861, 0.6779], ["O", 0.5402, 0.356, 0.5615], ["O", 0.2154, 0.5619, 0.7768], ["O", 0.1785, 0.2207, 0.5509], ["Ta", 0.4369, 0.3212, 0.6078], ["O", 0.6382, 0.9883, 0.7762], ["Ta", 0.3201, 0.1749, 0.6896], ["O", 0.86, 0.2085, 0.5355], ["Ta", 0.2767, 0.6447, 0.5783], ["O", 0.3775, 0.2123, 0.8486], ["O", 0.6754, 0.5468, 0.8328], ["O", 0.0107, 0.4518, 0.745], ["O", 0.7052, 0.8843, 0.8891], ["O", 0.7433, 0.182, 0.8168], ["Ta", 0.3372, 0.8764, 0.5153], ["O", 0.0748, 0.2583, 0.9565], ["O", 0.7081, 0.5058, 0.9055], ["Ta", 0.5924, 0.4674, 0.8706], ["O", 0.2289, 0.1739, 0.8029], ["Ta", 0.3193, 0.8267, 0.849], ["O", 0.4319, 0.8495, 0.7061], ["O", 0.237, 0.8217, 0.6958], ["O", 0.6523, 0.1064, 0.9702], ["Ta", 0.6146, 0.1096, 0.8101], ["O", 0.1621, 0.5941, 0.459], ["O", 0.6149, 0.9793, 0.6916], ["O", 0.3684, 0.2887, 0.6565], ["Ta", 0.2545, 0.1222, 0.856], ["O", 0.5127, 0.2026, 0.787], ["O", 0.0936, 0.8656, 0.9644], ["O", 0.935, 0.2109, 0.853], ["O", 0.9739, 0.1099, 0.6604], ["Ta", 0.9771, 0.0867, 0.8209], ["O", 0.6661, 0.8065, 0.5596], ["O", 0.6199, 0.5655, 0.6819], ["O", 0.5144, 0.784, 0.9518], ["Ta", 0.6004, 0.1109, 0.9189], ["Ta", 0.303, 0.9184, 0.7339], ["O", 0.3227, 0.2734, 0.9681], ["O", 0.6872, 0.5474, 0.7579], ["Ta", 0.5622, 0.8417, 0.8988], ["O", 0.0182, 0.4586, 0.8985], ["O", 0.618, 0.5661, 0.5832], ["Ta", 0.134, 0.1007, 0.5219], ["O", 0.843, 0.9424, 0.5425], ["O", 0.8196, 0.3682, 0.7691], ["O", 0.6033, 0.5883, 0.9762], ["Ta", 0.8598, 0.4793, 0.9115], ["Ta", 0.075, 0.8322, 0.795], ["O", 0.3166, 0.3597, 0.5805], ["O", 0.199, 0.3219, 0.8813], ["O", 0.4887, 0.4837, 0.9143]]}, "structure_after_r2scan": {"lattice_angstrom": [[12.272, 0.0, 0.0], [0.0, 12.272, 0.0], [0.0, 0.0, 34.708]], "sites_fractional": [["Ga", 0.9636, 0.9761, 0.449], ["Ga", 0.2736, 0.2572, 0.4373], ["Ga", 0.0274, 0.5109, 0.4397], ["Ga", 0.2334, 0.7249, 0.4332], ["Ga", 0.5586, 0.0123, 0.4572], ["Ga", 0.7223, 0.2234, 0.4393], ["Ga", 0.4961, 0.4629, 0.4456], ["Ga", 0.7814, 0.7679, 0.4359], ["Sb", 0.1291, 0.3689, 0.3959], ["Sb", 0.3933, 0.1147, 0.4009], ["Sb", 0.115, 0.8775, 0.4011], ["Sb", 0.3885, 0.6162, 0.3985], ["Sb", 0.6241, 0.3677, 0.3954], ["Sb", 0.8731, 0.1175, 0.3997], ["Sb", 0.6274, 0.8778, 0.3996], ["Sb", 0.888, 0.6227, 0.397], ["Ga", 0.9959, 0.2446, 0.3541], ["Ga", 0.2527, 0.0063, 0.3565], ["Ga", 0.0029, 0.754, 0.3526], ["Ga", 0.2537, 0.4998, 0.3536], ["Ga", 0.4928, 0.2452, 0.3527], ["Ga", 0.7491, 0.9983, 0.3536], ["Ga", 0.5039, 0.7535, 0.3543], ["Ga", 0.7501, 0.5008, 0.3544], ["Sb", 0.125, 0.125, 0.3094], ["Sb", 0.375, 0.375, 0.3094], ["Sb", 0.125, 0.625, 0.3094], ["Sb", 0.375, 0.875, 0.3094], ["Sb", 0.625, 0.125, 0.3094], ["Sb", 0.875, 0.375, 0.3094], ["Sb", 0.625, 0.625, 0.3094], ["Sb", 0.875, 0.875, 0.3094], ["Ga", 0.0, 0.0, 0.2652], ["Ga", 0.25, 0.25, 0.2652], ["Ga", 0.0, 0.5, 0.2652], ["Ga", 0.25, 0.75, 0.2652], ["Ga", 0.5, 0.0, 0.2652], ["Ga", 0.75, 0.25, 0.2652], ["Ga", 0.5, 0.5, 0.2652], ["Ga", 0.75, 0.75, 0.2652], ["Sb", 0.125, 0.375, 0.221], ["Sb", 0.375, 0.125, 0.221], ["Sb", 0.125, 0.875, 0.221], ["Sb", 0.375, 0.625, 0.221], ["Sb", 0.625, 0.375, 0.221], ["Sb", 0.875, 0.125, 0.221], ["Sb", 0.625, 0.875, 0.221], ["Sb", 0.875, 0.625, 0.221], ["Ga", 0.0, 0.25, 0.1768], ["Ga", 0.25, 0.0, 0.1768], ["Ga", 0.0, 0.75, 0.1768], ["Ga", 0.25, 0.5, 0.1768], ["Ga", 0.5, 0.25, 0.1768], ["Ga", 0.75, 0.0, 0.1768], ["Ga", 0.5, 0.75, 0.1768], ["Ga", 0.75, 0.5, 0.1768], ["Sb", 0.125, 0.125, 0.1326], ["Sb", 0.375, 0.375, 0.1326], ["Sb", 0.125, 0.625, 0.1326], ["Sb", 0.375, 0.875, 0.1326], ["Sb", 0.625, 0.125, 0.1326], ["Sb", 0.875, 0.375, 0.1326], ["Sb", 0.625, 0.625, 0.1326], ["Sb", 0.875, 0.875, 0.1326], ["Ga", 0.9923, 0.0061, 0.0911], ["Ga", 0.2537, 0.2501, 0.0871], ["Ga", 0.9959, 0.5021, 0.0861], ["Ga", 0.2603, 0.7371, 0.0922], ["Ga", 0.5044, 0.0, 0.0888], ["Ga", 0.7465, 0.2518, 0.0848], ["Ga", 0.5067, 0.4926, 0.0858], ["Ga", 0.749, 0.7512, 0.0868], ["Sb", 0.1355, 0.3834, 0.0431], ["Sb", 0.3803, 0.1176, 0.0425], ["Sb", 0.1221, 0.8666, 0.0584], ["Sb", 0.3761, 0.6207, 0.044], ["Sb", 0.6124, 0.3601, 0.0347], ["Sb", 0.875, 0.1184, 0.041], ["Sb", 0.618, 0.8765, 0.0418], ["Sb", 0.8728, 0.6349, 0.039], ["Ga", 0.0333, 0.2252, 0.007], ["Ga", 0.2525, 0.9671, 0.0133], ["Ga", 0.0396, 0.7503, 0.0035], ["Ga", 0.2347, 0.5269, 0.99], ["Ga", 0.4602, 0.2348, 0.9833], ["Ga", 0.7393, 0.003, 0.9971], ["Ga", 0.4481, 0.7935, 0.0021], ["Ga", 0.7279, 0.5137, 0.9985], ["O", 0.3395, 0.2426, 0.7346], ["O", 0.4161, 0.9665, 0.7598], ["O", 0.5999, 0.7254, 0.6296], ["O", 0.3549, 0.3946, 0.4589], ["Ta", 0.5542, 0.0564, 0.6447], ["Ta", 0.5673, 0.6024, 0.7362], ["O", 0.5161, 0.9622, 0.9267], ["O", 0.2019, 0.4334, 0.9479], ["Ta", 0.8336, 0.1687, 0.6501], ["O", 0.4187, 0.8743, 0.6286], ["O", 0.4378, 0.5759, 0.7609], ["O", 0.0586, 0.5824, 0.8387], ["O", 0.1434, 0.8027, 0.8417], ["O", 0.9803, 0.0231, 0.9189], ["O", 0.9888, 0.9499, 0.783], ["Ta", 0.8804, 0.3625, 0.5142], ["O", 0.2063, 0.1096, 0.9094], ["O", 0.0907, 0.0659, 0.8429], ["Ta", 0.8413, 0.9409, 0.9027], ["O", 0.0122, 0.0481, 0.494], ["O", 0.3118, 0.8491, 0.9828], ["O", 0.3035, 0.7929, 0.4728], ["O", 0.9601, 0.1762, 0.7733], ["Ta", 0.491, 0.6035, 0.9412], ["O", 0.6012, 0.9569, 0.607], ["Ta", 0.1402, 0.3822, 0.5695], ["O", 0.0465, 0.0591, 0.5683], ["Ta", 0.6124, 0.4553, 0.5433], ["O", 0.4015, 0.6452, 0.6659], ["O", 0.6281, 0.3224, 0.8619], ["Ta", 0.5443, 0.8194, 0.5906], ["O", 0.8265, 0.3974, 0.8476], ["O", 0.2011, 0.8617, 0.7718], ["O", 0.8878, 0.6057, 0.89], ["O", 0.0686, 0.3937, 0.8121], ["O", 0.1496, 0.6564, 0.9846], ["O", 0.1796, 0.415, 0.5117], ["O", 0.5981, 0.7521, 0.7427], ["O", 0.7336, 0.721, 0.4842], ["O", 0.2522, 0.5104, 0.8542], ["O", 0.837, 0.2375, 0.703], ["O", 0.4713, 0.4439, 0.6278], ["Ta", 0.0607, 0.231, 0.6535], ["O", 0.4663, 0.5138, 0.8384], ["Ta", 0.7442, 0.8492, 0.5135], ["O", 0.9105, 0.2851, 0.632], ["O", 0.1841, 0.5356, 0.5765], ["O", 0.1175, 0.6831, 0.9086], ["O", 0.4511, 0.8498, 0.5474], ["O", 0.4645, 0.8509, 0.8583], ["O", 0.2963, 0.9804, 0.8451], ["O", 0.7401, 0.113, 0.8976], ["Ta", 0.1992, 0.2871, 0.9351], ["O", 0.7919, 0.3094, 0.475], ["O", 0.2323, 0.7206, 0.6214], ["Ta", 0.7835, 0.2479, 0.8664], ["O", 0.3332, 0.7374, 0.9003], ["O", 0.5509, 0.4851, 0.4951], ["O", 0.6742, 0.1411, 0.6563], ["Ta", 0.1187, 0.9925, 0.935], ["O", 0.4895, 0.1607, 0.6113], ["O", 0.8037, 0.9414, 0.9549], ["O", 0.8905, 0.5674, 0.7937], ["O", 0.6498, 0.9465, 0.4949], ["O", 0.8453, 0.4848, 0.965], ["O", 0.1996, 0.1816, 0.4757], ["Ta", 0.5198, 0.5902, 0.6347], ["Ta", 0.3573, 0.246, 0.7901], ["O", 0.0444, 0.6923, 0.7636], ["O", 0.4278, 0.672, 0.5916], ["Ta", 0.5412, 0.8977, 0.7363], ["O", 0.3444, 0.3905, 0.7958], ["O", 0.9267, 0.8178, 0.9017], ["O", 0.335, 0.6197, 0.9566], ["O", 0.9438, 0.7688, 0.8278], ["Ta", 0.9953, 0.6973, 0.8729], ["Ta", 0.9063, 0.072, 0.5541], ["O", 0.5592, 0.0692, 0.8609], ["O", 0.2147, 0.8887, 0.9086], ["O", 0.431, 0.9758, 0.4822], ["Ta", 0.9275, 0.2938, 0.7415], ["O", 0.243, 0.0015, 0.5265], ["O", 0.8599, 0.8757, 0.4644], ["Ta", 0.7781, 0.478, 0.802], ["Ta", 0.3307, 0.7815, 0.6572], ["O", 0.868, 0.989, 0.8492], ["O", 0.8257, 0.0981, 0.599], ["O", 0.5585, 0.6644, 0.896], ["O", 0.2427, 0.777, 0.5447], ["O", 0.7643, 0.4326, 0.5408], ["O", 0.8234, 0.3058, 0.9148], ["O", 0.0567, 0.2777, 0.7027], ["Ta", 0.222, 0.7466, 0.9419], ["O", 0.1189, 0.3449, 0.6221], ["O", 0.3328, 0.7085, 0.8207], ["O", 0.9952, 0.3928, 0.5552], ["Ta", 0.2655, 0.5028, 0.4854], ["Ta", 0.1185, 0.4337, 0.8596], ["O", 0.3356, 0.5806, 0.5226], ["O", 0.1502, 0.0493, 0.9837], ["O", 0.1877, 0.1465, 0.6541], ["Ta", 0.0533, 0.5386, 0.7805], ["O", 0.5086, 0.2132, 0.9328], ["O", 0.9602, 0.4543, 0.4819], ["O", 0.234, 0.0552, 0.7212], ["O", 0.6088, 0.1496, 0.4588], ["Ta", 0.341, 0.5524, 0.81], ["O", 0.4229, 0.0739, 0.6772], ["O", 0.5441, 0.3372, 0.565], ["O", 0.2057, 0.5481, 0.7774], ["O", 0.1473, 0.2325, 0.55], ["Ta", 0.4276, 0.3092, 0.6062], ["O", 0.6221, 0.9695, 0.7775], ["Ta", 0.3099, 0.1677, 0.6887], ["O", 0.8979, 0.2096, 0.5298], ["Ta", 0.2789, 0.6589, 0.5728], ["O", 0.373, 0.1993, 0.8461], ["O", 0.6737, 0.5445, 0.8344], ["O", 0.9989, 0.4405, 0.7431], ["O", 0.6961, 0.8705, 0.8904], ["O", 0.7288, 0.1632, 0.8175], ["Ta", 0.3415, 0.8881, 0.5115], ["O", 0.0683, 0.2431, 0.9566], ["O", 0.7022, 0.4932, 0.9071], ["Ta", 0.5855, 0.4664, 0.8711], ["O", 0.2224, 0.1753, 0.8], ["Ta", 0.3012, 0.8231, 0.8564], ["O", 0.4114, 0.8287, 0.7095], ["O", 0.222, 0.8491, 0.6875], ["O", 0.6468, 0.0935, 0.971], ["Ta", 0.5995, 0.092, 0.8109], ["O", 0.1606, 0.5933, 0.4576], ["O", 0.5927, 0.9601, 0.692], ["O", 0.3589, 0.2792, 0.6549], ["Ta", 0.2438, 0.1213, 0.8531], ["O", 0.5066, 0.1893, 0.786], ["O", 0.0925, 0.8436, 0.9616], ["O", 0.9191, 0.2007, 0.8501], ["O", 0.964, 0.0996, 0.6607], ["Ta", 0.9611, 0.0754, 0.8182], ["O", 0.6656, 0.7967, 0.5576], ["O", 0.587, 0.56, 0.6841], ["O", 0.5091, 0.7671, 0.9533], ["Ta", 0.5935, 0.0947, 0.9202], ["Ta", 0.284, 0.9187, 0.7329], ["O", 0.3166, 0.2532, 0.9659], ["O", 0.6738, 0.5244, 0.7595], ["Ta", 0.5528, 0.8267, 0.9005], ["O", 0.0109, 0.435, 0.8982], ["O", 0.5987, 0.5531, 0.5827], ["Ta", 0.1397, 0.111, 0.5179], ["O", 0.8539, 0.9331, 0.54], ["O", 0.8109, 0.352, 0.7705], ["O", 0.5959, 0.5714, 0.9776], ["Ta", 0.8525, 0.4608, 0.9127], ["Ta", 0.0579, 0.8175, 0.7945], ["O", 0.3106, 0.3411, 0.577], ["O", 0.1885, 0.2964, 0.8783], ["O", 0.4828, 0.4695, 0.9151]]}, "definitions": "The barrier for holes is the channel's valence edge less the insulator's, and that for electrons is the insulator's conduction edge less the channel's. By our own rule, the glass's valence edge passes over one filled level for every 20 anions, which in oxides usually puts it 0.2 to 0.7 eV under the highest, and with nitrogen can put it further. Its conduction edge passes over up to as many empty levels that are spread over fewer than ten atoms.", "run_times": ["r²SCAN and HSE06 on the channel's crystal in our DFT code (8 atoms): 64 s on 16 vCPUs (AMD EPYC).", "melt, quench and vibrations of the glass with PET-MAD, 6 runs (98 atoms): 900 to 1,981 s each on 4 vCPUs (AMD EPYC, Intel Xeon).", "r²SCAN relaxation of the glass in our DFT code, 6 runs (98 atoms): 135 to 507 s each on 16 vCPUs (AMD EPYC, Intel Xeon).", "levels of the glass in our DFT code, once with HSE06 and twice with dielectric-dependent PBE0, 6 runs (98 atoms): 205 to 414 s each on 16 vCPUs (AMD EPYC).", "melt and quench of the insulator on the channel with PET-MAD, 10 runs (247 atoms): 1,082 to 1,344 s each on 16 vCPUs (AMD EPYC).", "r²SCAN relaxation of the stack in our DFT code, 10 runs (247 atoms): 300 to 1,404 s each on 16 vCPUs (AMD EPYC, Intel Xeon)."]}